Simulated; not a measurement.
{"material": "amorphous SiO₂/largely crystalline HfO₂ with an oxide layer of 75% Sc and 25% Ga", "family": "dipole layers between amorphous silica and largely crystalline hafnia", "design": {"dopant": "Ga", "codopant": "Sc", "share": 75}, "added_cations_1e14_per_cm2": {"Ga": 1.81, "Sc": 5.44}, "method": "Learned potentials made this structure. NEP89 quenched the two films, and PET-MAD relaxed them, and then, with every mass set to 25 u, melted the middle of the stack at 5000 K, held it at 3200 K for 4.5 ps, cooled it to 1400 K in 9 ps and then to 100 K, and relaxed it. r²SCAN at 500 eV (PAW, Γ point, dipole correction) then relaxed it for up to 12 steps, towards 0.12 eV/Å. Atoms tagged 0 stayed where the potentials put them, and those tagged 2 moved as one body. The undoped stacks' and crystalline oxides' values were calculated beforehand in the DFT code, with the same PAW files. A threshold shift is the vacuum step of a blank, which is the same stack with a layer of HfO₂, less this stack's.", "check_against_measurements": "This method missed its check: for six elements, differences between mean shifts were 0.32 V off, where 0.25 was allowed and predicting no change gives 0.44. That supports a large change's direction, and not its size. The other quantities are unchecked. No measured shift was compared for Ga. Measured with Sc alone, in other stacks: −0.05 V for a whole film of its oxide, with fixed charge taken out (Adachi et al., ECS Transactions 11(4), 157, 2007).", "limits": "There is no silicon channel, gate metal or fixed charge, and the layer was put at the interface by hand. The potentials have no explicit long-range electrostatics. PET-MAD's energies favour large dipoles more than r²SCAN's do, so it probably exaggerates differences between layers. The slab's free faces can set its gap. The melt's height is fixed by an assumed volume for each oxide, which the added thickness mostly repeats.", "note": "This is one small glass. Its step scatters from glass to glass by 0.6 to 1.2 V, depending on the layer, so only the mean of many is a prediction. A state's shares are as the DFT code divides it among the atoms, and another division would give other shares.", "zero_of_the_shifts": "The blank only adds HfO₂ to HfO₂, which should shift nothing, yet its vacuum step lies 0.26 ± 0.05 V from that of the stack with no layer, for an unknown cause. So the zero of these shifts is unsure by about that much, and those from the blank were mostly more negative than the measured ones. This layer's mean shift is negative from the blank and positive from the stack with no layer, so the calculation doesn't show which way it moves a threshold.", "threshold_shift_of_all_cells_V": {"mean": -0.206, "standard_error": 0.065, "cells": 125, "mean_from_the_stack_with_no_layer": 0.062}, "r2SCAN": {"vacuum_step_hafnia_less_silica_eV": -1.271, "slab_gap_eV": 4.207, "highest_filled_state_shares": {"Si": 0.0, "O": 0.93, "Hf": 0.03, "Sc": 0.03, "Ga": 0.0}, "lowest_empty_state_shares": {"Si": 0.0, "O": 0.4, "Hf": 0.58, "Sc": 0.02, "Ga": 0.0}, "threshold_shift_V": -0.75, "largest_force_left_eV_per_angstrom": 0.088, "dopants": {"Ga": {"effective_coordination_number": 3.96, "oxygen_bond_angstrom": 1.837, "share_of_its_oxygens_on_Si": 0.25, "share_of_its_oxygens_on_Hf": 0.5}, "Sc": {"effective_coordination_number": 4.61, "oxygen_bond_angstrom": 2.06, "share_of_its_oxygens_on_Si": 0.36, "share_of_its_oxygens_on_Hf": 0.68}}, "Si_O_Si_bridges": 43, "oxygens_on_one_Si": 10, "O_O_bonds": 0}, "structure_from_the_learned_potentials": {"cell_angstrom": [10.5, 10.5, 29.0], "elements": "Si O O Si O O Si O O O O O O O O O O O Si Si O Si O O O O Si Si O O Si O O Si Si O Si O Si Si O O O O Si Si O O O O O O O Si Si O O O Si Si Si O O Si O O O Si O O O Si O Hf Hf O Hf O O O Hf O O Hf O O O O O O Hf Hf Hf O O O O Hf O Hf Hf O O Hf Hf O O Hf O Hf Hf O Hf O Hf O Hf O O O O O Hf O O Hf O O O Hf O O O O O O O O O O O Hf O Hf O O O O Sc O Ga Sc O O O Ga Sc Sc O O O Sc Sc O", "tags": "11011001011100100110111101100100010001010000011110010010001101101000101011122212211221222112121122221112122112222112111122112212112121122122111211111111111111111111", "positions_angstrom": [[2.612, 9.729, 11.093], [3.426, 6.744, 9.892], [6.627, 9.704, 5.554], [8.291, 5.145, 11.713], [4.46, 7.178, 15.661], [6.718, 4.893, 7.748], [4.509, 2.993, 8.461], [5.87, 2.982, 9.366], [7.6, 8.615, 7.845], [8.061, 0.38, 12.546], [6.306, 2.614, 14.522], [6.938, 10.109, 10.147], [5.556, 5.339, 5.41], [1.045, 4.351, 6.071], [3.864, 9.823, 10.037], [8.348, 3.036, 8.411], [1.243, 9.675, 5.685], [7.72, 4.788, 10.242], [0.641, 5.961, 11.135], [0.204, 8.68, 6.461], [4.826, 6.632, 12.009], [6.715, 10.325, 11.761], [2.615, 0.398, 12.165], [0.643, 7.214, 10.138], [4.457, 6.346, 7.53], [8.285, 3.803, 12.606], [3.302, 6.895, 11.491], [7.862, 9.688, 6.63], [9.864, 2.401, 6.374], [0.556, 4.63, 10.298], [4.021, 10.445, 8.57], [7.293, 3.114, 5.962], [2.915, 6.08, 5.437], [0.81, 3.061, 10.035], [3.371, 5.82, 8.593], [4.822, 3.277, 6.881], [7.117, 3.914, 8.991], [5.445, 0.22, 15.028], [1.555, 5.878, 6.327], [6.262, 7.339, 11.712], [3.652, 4.265, 9.01], [3.831, 10.454, 5.45], [1.917, 5.953, 7.908], [3.85, 1.557, 8.66], [6.113, 4.17, 6.409], [2.375, 1.986, 12.364], [6.716, 7.522, 10.149], [6.529, 5.53, 15.219], [2.904, 8.385, 11.923], [1.891, 1.73, 6.303], [5.171, 9.845, 7.589], [2.156, 2.656, 10.89], [8.015, 0.734, 7.119], [0.844, 2.901, 6.807], [5.111, 5.692, 15.936], [9.223, 9.119, 5.952], [2.683, 10.059, 7.735], [0.941, 3.118, 8.421], [0.168, 8.669, 9.646], [7.576, 8.757, 9.477], [2.395, 0.167, 6.248], [2.038, 5.984, 12.006], [6.359, 8.815, 12.38], [8.362, 2.306, 6.94], [1.156, 9.723, 10.374], [4.749, 7.971, 5.531], [0.517, 7.113, 6.069], [4.431, 6.442, 5.916], [9.101, 8.762, 10.029], [0.293, 8.938, 8.068], [10.101, 2.201, 10.637], [5.069, 9.499, 5.99], [7.992, 0.195, 16.417], [5.929, 2.228, 19.404], [8.964, 0.052, 18.221], [3.679, 9.104, 21.77], [4.797, 7.356, 22.059], [6.162, 0.353, 23.531], [1.902, 5.95, 17.51], [3.678, 5.609, 21.771], [4.794, 0.355, 22.056], [5.092, 2.285, 17.554], [7.703, 1.669, 18.751], [7.46, 9.098, 23.16], [3.679, 2.107, 21.769], [10.334, 7.304, 19.916], [8.93, 5.602, 21.771], [6.206, 2.099, 21.573], [8.604, 0.349, 23.582], [7.742, 9.237, 19.008], [8.95, 3.445, 18.272], [2.212, 9.103, 23.164], [0.909, 5.778, 19.366], [3.355, 3.856, 23.583], [7.965, 3.253, 16.56], [4.813, 3.901, 19.939], [8.604, 3.847, 23.581], [4.794, 3.857, 22.057], [8.609, 7.35, 23.588], [7.457, 2.098, 23.157], [0.692, 1.841, 15.229], [9.9, 5.232, 17.826], [2.503, 1.432, 15.961], [2.209, 2.105, 23.159], [0.416, 5.483, 16.138], [0.913, 3.855, 23.533], [8.931, 9.098, 21.77], [5.897, 9.152, 19.395], [5.239, 5.794, 17.623], [10.048, 7.35, 22.062], [10.044, 3.85, 22.058], [0.96, 9.094, 21.58], [7.459, 5.599, 23.16], [7.618, 8.466, 15.033], [1.244, 9.032, 19.389], [3.361, 7.357, 23.59], [1.127, 1.885, 19.455], [5.179, 7.32, 19.909], [2.221, 0.266, 19.451], [5.146, 0.446, 19.906], [6.208, 9.096, 21.576], [6.167, 7.35, 23.533], [3.202, 3.039, 16.814], [1.264, 3.689, 15.853], [6.163, 3.853, 23.531], [2.209, 5.605, 23.163], [5.173, 8.861, 17.589], [0.956, 2.099, 21.575], [7.362, 4.153, 19.303], [8.756, 10.161, 14.473], [6.207, 5.6, 21.575], [10.157, 0.313, 19.948], [0.957, 5.599, 21.577], [10.384, 3.802, 19.894], [9.237, 1.778, 14.445], [3.355, 0.356, 23.581], [8.929, 2.098, 21.767], [2.291, 8.84, 17.342], [0.918, 7.35, 23.538], [0.913, 0.355, 23.532], [2.355, 3.19, 18.589], [5.902, 5.452, 19.455], [0.162, 10.346, 15.383], [10.045, 0.349, 22.058], [10.285, 1.876, 17.803], [2.39, 7.338, 19.543], [7.361, 6.327, 12.424], [3.58, 2.499, 13.281], [7.735, 4.041, 14.732], [9.391, 5.244, 14.824], [0.819, 8.89, 16.285], [6.583, 1.655, 16.235], [0.239, 7.375, 15.459], [10.347, 9.152, 17.87], [4.074, 4.475, 15.748], [5.078, 1.524, 13.671], [3.49, 7.373, 17.74], [8.946, 7.181, 14.153], [9.628, 8.786, 13.405], [9.728, 5.943, 11.974], [0.952, 2.12, 13.21], [5.721, 8.848, 15.66], [9.328, 2.054, 12.415], [5.541, 0.847, 12.047]]}, "structure_after_r2SCAN": {"cell_angstrom": [10.5, 10.5, 29.0], "elements": "Si O O Si O O Si O O O O O O O O O O O Si Si O Si O O O O Si Si O O Si O O Si Si O Si O Si Si O O O O Si Si O O O O O O O Si Si O O O Si Si Si O O Si O O O Si O O O Si O Hf Hf O Hf O O O Hf O O Hf O O O O O O Hf Hf Hf O O O O Hf O Hf Hf O O Hf Hf O O Hf O Hf Hf O Hf O Hf O Hf O O O O O Hf O O Hf O O O Hf O O O O O O O O O O O Hf O Hf O O O O Sc O Ga Sc O O O Ga Sc Sc O O O Sc Sc O", "tags": "11011001011100100110111101100100010001010000011110010010001101101000101011122212211221222112121122221112122112222112111122112212112121122122111211111111111111111111", "positions_angstrom": [[2.575, 9.734, 11.096], [3.403, 6.756, 9.883], [6.627, 9.704, 5.554], [8.252, 5.179, 11.687], [4.18, 7.213, 15.548], [6.718, 4.893, 7.748], [4.509, 2.993, 8.461], [5.87, 2.986, 9.369], [7.6, 8.615, 7.845], [7.9, 0.435, 12.464], [6.12, 2.636, 14.412], [6.859, 10.123, 10.079], [5.556, 5.339, 5.41], [1.045, 4.351, 6.071], [3.826, 9.825, 10.038], [8.348, 3.036, 8.411], [1.243, 9.675, 5.685], [7.707, 4.832, 10.208], [0.601, 5.964, 11.117], [0.204, 8.68, 6.461], [4.79, 6.628, 11.991], [6.576, 10.359, 11.678], [2.528, 0.383, 12.191], [0.594, 7.22, 10.126], [4.457, 6.346, 7.53], [8.181, 3.834, 12.56], [3.263, 6.893, 11.482], [7.862, 9.688, 6.63], [9.864, 2.401, 6.374], [0.513, 4.636, 10.279], [4.021, 10.445, 8.57], [7.293, 3.114, 5.962], [2.915, 6.08, 5.437], [0.731, 3.06, 10.021], [3.371, 5.82, 8.593], [4.822, 3.277, 6.881], [7.117, 3.914, 8.991], [5.268, 0.231, 14.913], [1.555, 5.878, 6.327], [6.204, 7.362, 11.678], [3.652, 4.265, 9.01], [3.831, 10.454, 5.45], [1.917, 5.953, 7.908], [3.85, 1.557, 8.66], [6.113, 4.17, 6.409], [2.222, 1.967, 12.368], [6.684, 7.531, 10.125], [6.25, 5.577, 15.113], [2.864, 8.383, 11.92], [1.891, 1.73, 6.303], [5.171, 9.845, 7.589], [2.048, 2.614, 10.882], [8.015, 0.734, 7.119], [0.844, 2.901, 6.807], [4.826, 5.729, 15.823], [9.223, 9.119, 5.952], [2.683, 10.059, 7.735], [0.941, 3.118, 8.421], [0.132, 8.682, 9.644], [7.546, 8.769, 9.466], [2.395, 0.167, 6.248], [1.997, 5.98, 11.984], [6.247, 8.852, 12.317], [8.362, 2.306, 6.94], [1.124, 9.73, 10.369], [4.749, 7.971, 5.531], [0.517, 7.113, 6.069], [4.431, 6.442, 5.916], [9.067, 8.803, 10.026], [0.293, 8.938, 8.068], [9.986, 2.234, 10.589], [5.069, 9.499, 5.99], [7.746, 0.234, 16.317], [5.642, 2.262, 19.287], [8.672, 0.061, 18.118], [3.361, 9.134, 21.653], [4.479, 7.385, 21.942], [5.844, 0.382, 23.414], [1.668, 5.971, 17.438], [3.36, 5.639, 21.654], [4.476, 0.384, 21.939], [4.833, 2.334, 17.438], [7.414, 1.698, 18.613], [7.142, 9.128, 23.043], [3.361, 2.136, 21.652], [10.02, 7.324, 19.792], [8.612, 5.631, 21.654], [5.888, 2.128, 21.456], [8.286, 0.378, 23.464], [7.453, 9.246, 18.905], [8.666, 3.473, 18.163], [1.894, 9.132, 23.046], [0.615, 5.804, 19.264], [3.037, 3.886, 23.466], [7.706, 3.307, 16.452], [4.525, 3.938, 19.82], [8.286, 3.876, 23.463], [4.476, 3.887, 21.94], [8.291, 7.38, 23.47], [7.139, 2.127, 23.04], [0.438, 1.856, 15.223], [9.665, 5.232, 17.713], [2.253, 1.446, 15.93], [1.891, 2.134, 23.042], [0.203, 5.511, 16.05], [0.595, 3.885, 23.416], [8.613, 9.128, 21.653], [5.608, 9.186, 19.284], [4.956, 5.823, 17.511], [9.73, 7.38, 21.945], [9.726, 3.879, 21.94], [0.642, 9.123, 21.462], [7.142, 5.629, 23.043], [7.411, 8.495, 14.976], [0.942, 9.058, 19.289], [3.043, 7.387, 23.472], [0.835, 1.918, 19.341], [4.854, 7.352, 19.776], [1.91, 0.294, 19.378], [4.859, 0.48, 19.78], [5.89, 9.126, 21.458], [5.849, 7.38, 23.416], [2.946, 3.078, 16.725], [1.042, 3.721, 15.755], [5.845, 3.883, 23.414], [1.891, 5.635, 23.046], [4.92, 8.889, 17.473], [0.638, 2.128, 21.458], [7.072, 4.183, 19.182], [8.527, 10.191, 14.386], [5.889, 5.63, 21.458], [9.842, 0.355, 19.83], [0.639, 5.628, 21.46], [10.076, 3.814, 19.79], [9.029, 1.815, 14.388], [3.037, 0.386, 23.464], [8.611, 2.127, 21.65], [2.038, 8.87, 17.286], [0.6, 7.379, 23.421], [0.596, 0.384, 23.415], [2.068, 3.223, 18.495], [5.621, 5.48, 19.342], [-0.08, 10.356, 15.297], [9.727, 0.379, 21.94], [10.014, 1.904, 17.659], [2.084, 7.373, 19.474], [7.318, 6.367, 12.394], [3.421, 2.53, 13.256], [7.486, 4.1, 14.634], [9.152, 5.285, 14.779], [0.597, 8.924, 16.195], [6.352, 1.695, 16.148], [0.065, 7.402, 15.356], [10.065, 9.174, 17.751], [3.799, 4.509, 15.631], [4.912, 1.532, 13.567], [3.236, 7.4, 17.689], [8.759, 7.223, 14.126], [9.395, 8.821, 13.32], [9.69, 5.945, 11.955], [0.786, 2.093, 13.182], [5.484, 8.852, 15.55], [9.21, 2.074, 12.371], [5.387, 0.869, 11.937]]}, "run_times": ["melt and quench of 2 cells with the learned potential PET-MAD, 64 runs (164 atoms): 4,152 to 5,146 s each on 4 vCPUs (AMD EPYC).", "r²SCAN relaxation, 127 runs (164 atoms): 97 to 1,127 s each on 16 vCPUs (AMD EPYC, Intel Xeon).", "HSE06 single point, 4 runs (164 atoms): 407 to 981 s each on 16 vCPUs (AMD EPYC, Intel Xeon)."]}